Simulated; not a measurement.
{"formula": "Sr2RhTaO6", "space_group": "I4/m", "property": "Bader charges", "method": {"name": "r²SCAN, with Bader's analysis of the density", "program": "our DFT code", "known_error": "In our tests on over 100 crystals, our DFT code's and VASP's mean charges of an element differed by 0.01 e in the median, and by about 0.3 e at most, in perchlorates, where our DFT code's match a calculation with all the electrons."}, "notes": ["A Bader charge is not an oxidation state: in a salt it's usually smaller, and in an alloy it also counts how the atoms share the space.", "Our own script averages the atoms' charges, and gives any maximum of the density on a bond between two like atoms of a non-metal or metalloid to those atoms.", "The values leave out spin–orbit coupling.", "The remaining notes are on the crystal's structure and ground state.", "In our tests on compounds of Rh, Ir, Pd, Pt or Au with oxygen or a halogen, the gap in r²SCAN was typically 30 to 50% narrower than HSE06's, which may itself be too wide."], "values": {"mean_charges_e": {"Sr": 1.64, "Rh": 1.45, "Ta": 2.94, "O": -1.28}, "mean_basin_volumes_Å3": {"Sr": 15.8, "Rh": 11.3, "Ta": 8.8, "O": 12.3}}, "structure": {"cell": {"a": 5.593, "c": 8.001}, "sites": [["Sr", "4d", 0, 0.5, 0.25], ["Rh", "2a", 0, 0, 0], ["Ta", "2b", 0, 0, 0.5], ["O", "4e", 0, 0, 0.2534], ["O", "8h", 0.2157, 0.2913, 0]], "relaxed_in": "r²SCAN", "starting_structure": "a calculated one, made by putting other elements into a structure from the Materials Project or the Crystallography Open Database and relaxing it with the learned potential PET-OMat"}, "ground_state": {"method": "r²SCAN", "program": "our DFT code", "energy_above_hull_meV_per_atom": 0, "magnetic_order": "none"}, "run_times": {"this_property": ["Our DFT code, r²SCAN single point with Bader charges (10 atoms, 300 k-points): 12 s on 4 vCPUs (AMD EPYC)."]}}